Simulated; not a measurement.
{"formula": "ZnMnTe2", "space_group": "P-4m2", "property": "orbital make-up of the electronic states", "method": {"name": "r²SCAN+rVV10, with Löwdin's projections of the states", "program": "our DFT code", "known_error": "In our tests on 61 crystals, our DFT code and VASP agreed within 0.05 eV on a centre and 1 point on a share nine times in ten, but another choice of orbitals often changes a share by 10 to 60% of itself, and typically moves a centre by 0.1 eV, or by 0.3 for an early metal's d and 0.7 for a metal's p."}, "notes": ["Our DFT code projects the states on free atoms' orbitals, made orthogonal by Löwdin's method, and our own script averages over energy, so counts and shares are approximate.", "A shell's centre is the mean energy of the middle 80% of its filled states, over all its element's atoms, and its marks are the means around their 10% and 90% points. Its count includes its share of the bonds, so a formally empty shell has one too.", "In our tests against measurement (in arXiv:1505.05245 and arXiv:2007.11150), r²SCAN put the d states of Zn and Cd 1.6 to 3.2 eV too high.", "Energies are from the valence-band top, and states are counted down to −12 eV, or −17 for Zn 3d, Te 5s and Te 5p. A shell may have gaps between its marks, so its centre is a mean and needn't be a level. Weight in a distant band can pull a mark far out, and the centre too.", "The shares of the highest filled and the lowest empty state are means over any states that are degenerate with them. Those within 0.3 eV can differ, since a flatter band nearby can outweigh that state.", "The rest of the states lies in shells that aren't named, such as most elements' outer s, or in no orbital, as between the atoms. Most metals' empty p shells aren't projected on, so their neighbours' counts and shares take in part of that weight.", "These states are calculated without spin–orbit coupling, which would split Te 5p.", "The remaining notes are on the crystal's structure and ground state.", "Without a U, the gap in r²SCAN+rVV10 of a compound with moments on an open d shell can be several times too narrow.", "With spin–orbit coupling a gap in r²SCAN+rVV10 is usually too narrow, so it needn't be nearer the real one than the gap without.", "r²SCAN+rVV10 can choose the wrong magnetic order, or give one to a crystal that really has none."], "structure": {"cell": {"a": 4.34, "c": 6.246}, "sites": [["Zn", "1a", 0, 0, 0], ["Mn", "1c", 0.5, 0.5, 0.5], ["Te", "2g", 0, 0.5, 0.2419]], "relaxed_in": "r²SCAN+rVV10", "starting_structure": "a calculated one from the Materials Project"}, "values": {"filled_shells": {"Zn 3d": {"electrons_per_atom": 10.0, "centre_eV": -6.64, "lower_mark_eV": -6.7, "upper_mark_eV": -6.5}, "Mn 3d": {"electrons_per_atom": 5.4, "centre_eV": -2.73, "lower_mark_eV": -3.5, "upper_mark_eV": -0.9}, "Te 5s": {"electrons_per_atom": 1.8, "centre_eV": -10.77, "lower_mark_eV": -11.2, "upper_mark_eV": -8.5}, "Te 5p": {"electrons_per_atom": 5.0, "centre_eV": -2.14, "lower_mark_eV": -4.3, "upper_mark_eV": -0.5}}, "shares_within_0.3_eV_of_the_valence_band_top_percent": {"Te 5p": 72, "Mn 3d": 22, "Zn 3d": 1, "the rest": 4}, "shares_within_0.3_eV_of_the_conduction_band_bottom_percent": {"Mn 3d": 60, "Te 5p": 9, "Te 5s": 1, "the rest": 30}, "shares_of_the_highest_filled_state_percent": {"Te 5p": 70, "Mn 3d": 26, "Zn 3d": 2, "the rest": 2}, "shares_of_the_lowest_empty_state_percent": {"Mn 3d": 57, "Te 5p": 11, "the rest": 32}}, "ground_state": {"method": "r²SCAN+rVV10", "program": "our DFT code", "energy_above_hull_meV_per_atom": 21, "magnetic_order": "antiferromagnetic"}, "run_times": {"this_property": ["Our DFT code, r²SCAN+rVV10 single point with density of states (8 atoms, 5×5×5 k-mesh, 10×10×10 k-mesh for the density of states, spin-polarised): 33 s on 16 vCPUs (AMD EPYC)."]}}